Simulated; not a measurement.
{"step": "a step that breaks Hf42–H262 and forms Hf37–H262 and Hf42–H263, which the search gave in place of the O vacancy + H₂ → 2 H on its cations", "site": "a vacancy of O", "place": "3.0 Å into the orthorhombic HfO₂ from interface 1, orthorhombic HfO₂(100) under amorphous SiO₂", "stack": "orthorhombic HfO₂(100) on amorphous SiO₂", "model": "The clean cell has 261 atoms and is 11.3 × 11.3 Å in the plane. It repeats 13 Å of orthorhombic HfO₂ and 13 Å of amorphous SiO₂, with no vacuum. The periodic stack has 13 Å of orthorhombic HfO₂(100), at its own lattice, and 13 Å of amorphous SiO₂, with two abrupt interfaces and no hydrogen. The crystal's longest axis is normal to the interfaces, so it is polarised along them, and not across them. The glass was melted and quenched between the crystal's faces, with springs to keep the crystal whole, on the learned potential NEP89, and then annealed on the learned potential PET-MAD, while a restraint kept the layers from polarising along the normal. This one was chosen from 8 that r²SCAN relaxed, by their energies, gaps, built-in fields and odd coordinations. r²SCAN aged it by keeping whichever of 210 local disturbances lowered it, and relaxed its atoms and its period. It is one model of many possible local structures.", "method": "Plane-wave PAW DFT in our DFT code, with waves that fade out about a cutoff of 510 eV and end at 561, the one k-point (¼, ¼, ¼) and 0.01 eV of Gaussian smearing. A model of springs sketched routes for this step, with its possible partners and the sides from which they meet. PET-MAD and another learned potential followed those, and proposed 3 routes. The meta-GGA r²SCAN took a single point at each one's top, and relaxed the ends of each, with all atoms free in a fixed lattice. It ran a climbing-image nudged elastic band of five inner images on 1 of them. The screened hybrid HSE06 then relaxed that route's ends and band again. The values in the double range-separated hybrid HISS are single points on HSE06's structures. The values in r²SCAN+rVV10 and the GGA RPBE are single points on r²SCAN's structures. The periodic images of each stage's fitted dipole are removed by this study's own model of layered dielectrics. Every functional's start, top and end were solved with a search for lower electronic states. This is one step at one site of one model, and another mechanism can be lower. The energies have no vibrations, tunnelling or temperature.", "known_errors": "Against 10 measured activation energies of H₂'s reaction with dangling bonds and of the H's loss, with zero-point terms, HSE06 was 0.35 eV off on average (16% of their size). That missed our marks, but beat predicting no change between like cases. The others' mean misses were: HISS 0.36 eV (17%), r²SCAN 0.39 eV (18%). At the Si and Ge of a channel, its barriers counted from H₂ in the gas were on average 0.33 eV too low (21%), and its energies to free an H atom 0.48 eV too high (18%). Some of the measured barriers count from H₂ dissolved in the oxide, which could move that first error by 0.1 eV (6%) either way. Those are all in Si, SiGe, SiC or SiO₂, and no other material's, passivant's or step's energy was checked. In 162 cases drawn at random, a wider search from another seed found a top over 0.1 eV lower in r²SCAN for 11, by up to 1.05 eV (65% of its barrier). In 124 cases, VASP's r²SCAN barrier on the same structures differed by 0.01 eV on average (0.9%). A site alone was relaxed once from the clean stack's structure, with no search for lower forms. ", "notes": ["The path was begun for the named step, so a more direct one between these ends can be much lower.", "In HSE06 and r²SCAN the step between the relaxed ends differs from its name, as H262–H263 is parted at both ends.", "In HSE06 and r²SCAN the start reacted as it relaxed, so it was relaxed again with Hf31–H262, Hf37–H262 and Hf42–H263 held apart, at about a learned potential's distance. It is no minimum, and energies that count from it depend on that distance.", "In HSE06 and r²SCAN the program warned that the band's barrier is doubtful.", "In HSE06 and r²SCAN no point of the path is higher than its start, which stands for the top."], "conventions": "The reaction energy is the end's less the start's. Each is this route's own local minimum, with the reactants or the products side by side, and their lowest form can lie well under it. Atoms keep their numbers in the clean stack, but for added ones and the site's own H, which follow those, and z runs across the layers. Each near atom is given in one periodic image, so a bond may cross the cell's edge. An IAO charge is an atom's charge in our DFT code's intrinsic atomic orbitals.", "bonds_in_HSE06": {"broken": ["Hf42–H262"], "formed": ["Hf37–H262", "Hf42–H263"]}, "barrier_eV": {"HSE06": 0.0, "HISS": 0.0, "r²SCAN": 0.0, "r²SCAN+rVV10": 0.0, "RPBE": 0.0}, "reverse_barrier_eV": {"HSE06": 0.58, "HISS": 0.67, "r²SCAN": 0.58, "r²SCAN+rVV10": 0.6, "RPBE": 0.44}, "reaction_energy_eV": {"HSE06": -0.58, "HISS": -0.67, "r²SCAN": -0.58, "r²SCAN+rVV10": -0.6, "RPBE": -0.44}, "eV over the neutral site alone and H₂ in the gas": {"start": {"HSE06": -0.4, "HISS": -0.47, "r²SCAN": -0.54, "r²SCAN+rVV10": -0.65, "RPBE": -0.07}, "top": {"HSE06": -0.4, "HISS": -0.47, "r²SCAN": -0.54, "r²SCAN+rVV10": -0.65, "RPBE": -0.07}, "end": {"HSE06": -0.99, "HISS": -1.14, "r²SCAN": -1.12, "r²SCAN+rVV10": -1.25, "RPBE": -0.5}}, "agreement_of_the_functionals": {"spread_of_the_barrier": "0.00 eV, where HSE06's barrier is 0.00 eV", "all_give_the_reaction_energy_one_sign": true}, "paths": {"HSE06": {"distance_along_it_angstrom": [0.0, 0.23, 0.52, 0.76, 1.06, 1.44, 1.52], "uncorrected_energy_eV": [0.0, -0.25, -0.4, -0.47, -0.53, -0.58, -0.58], "lengths_angstrom": {"Hf31–H262": [2.27, 2.2, 2.15, 2.11, 2.1, 2.07, 2.07], "Hf37–H262": [2.52, 2.28, 2.1, 2.04, 2.01, 2.0, 2.0], "Hf42–H262": [2.27, 2.41, 2.62, 2.79, 2.92, 3.05, 3.08], "Hf42–H263": [2.84, 2.82, 2.78, 2.7, 2.54, 2.33, 2.3], "Hf46–H262": [2.09, 2.18, 2.26, 2.27, 2.25, 2.23, 2.22]}}, "r²SCAN": {"distance_along_it_angstrom": [0.0, 0.24, 0.51, 0.74, 1.05, 1.44, 1.51], "uncorrected_energy_eV": [0.0, -0.25, -0.4, -0.47, -0.53, -0.58, -0.58], "lengths_angstrom": {"Hf31–H262": [2.27, 2.19, 2.15, 2.12, 2.09, 2.06, 2.06], "Hf37–H262": [2.52, 2.27, 2.1, 2.04, 2.01, 2.0, 2.0], "Hf42–H262": [2.26, 2.4, 2.61, 2.77, 2.92, 3.05, 3.07], "Hf42–H263": [2.84, 2.81, 2.77, 2.7, 2.54, 2.32, 2.3], "Hf46–H262": [2.1, 2.19, 2.26, 2.28, 2.25, 2.23, 2.24]}}}, "hydrogen's_vibrations_in_r²SCAN": {"moving_atoms_with_all_others_held": ["H262", "H263"], "harmonic_modes_per_cm": {"start": [770, 998, 1074, 1124, 1331, 1415], "top": [770, 998, 1074, 1124, 1331, 1415], "end": [786, 949, 1027, 1166, 1251, 1530], "H₂ in the gas": [4437]}, "zero_point_energy_to_add_eV": {"barrier": {"H": 0.0, "D": 0.0}, "top_over_H₂_in_the_gas": {"H": 0.14, "D": 0.1}, "reverse_barrier": {"H": 0.0, "D": 0.0}, "reaction_energy": {"H": 0.0, "D": 0.0}}}, "electrons_in_HSE06": {"gap of orthorhombic HfO₂, eV": 6.03, "start": {"iao_charges": {"H262": -0.31, "H263": -0.26, "Hf31": 1.43, "Hf37": 1.53, "Hf42": 1.56, "Hf46": 1.49}, "localised orbitals over the valence edge of orthorhombic HfO₂": [{"eV": 1.22, "spin": "both", "filling": 1.0, "largest_shares": {"H263": 0.32, "H262": 0.14, "O81": 0.07, "O243": 0.07}}, {"eV": 6.1, "spin": "both", "filling": 0.0, "largest_shares": {"Hf31": 0.07, "Hf37": 0.06, "Hf41": 0.05, "H262": 0.03}}]}, "top": {"iao_charges": {"H262": -0.31, "H263": -0.26, "Hf31": 1.43, "Hf37": 1.53, "Hf42": 1.56, "Hf46": 1.49}, "localised orbitals over the valence edge of orthorhombic HfO₂": [{"eV": 1.22, "spin": "both", "filling": 1.0, "largest_shares": {"H263": 0.32, "H262": 0.14, "O81": 0.07, "O243": 0.07}}, {"eV": 6.1, "spin": "both", "filling": 0.0, "largest_shares": {"Hf31": 0.07, "Hf37": 0.06, "Hf41": 0.05, "H262": 0.03}}]}, "end": {"iao_charges": {"H262": -0.28, "H263": -0.29, "Hf31": 1.44, "Hf37": 1.5, "Hf42": 1.53, "Hf46": 1.52}, "localised orbitals over the valence edge of orthorhombic HfO₂": [{"eV": 1.0, "spin": "both", "filling": 1.0, "largest_shares": {"H263": 0.29, "H262": 0.16, "O130": 0.12, "O83": 0.05}}, {"eV": 6.05, "spin": "both", "filling": 0.0, "largest_shares": {"Hf37": 0.12, "Hf41": 0.05, "Hf48": 0.05, "O107": 0.03}}]}}, "ends_in_HSE06": {"start": [{"atom": "H262", "bonds_angstrom": {"Hf46": 2.092, "Hf31": 2.27, "Hf42": 2.271}, "bond_angles_degrees": [102.9, 113.7, 122.4]}, {"atom": "H263", "bonds_angstrom": {"Hf31": 1.95, "Hf38": 2.097}, "bond_angles_degrees": [114.8]}, {"atom": "Hf31", "bonds_angstrom": {"H263": 1.95, "O51": 2.086, "O101": 2.093, "O81": 2.146, "O67": 2.193, "H262": 2.27, "O117": 2.28, "O79": 2.288}}, {"atom": "Hf37", "bonds_angstrom": {"O83": 2.048, "O107": 2.091, "O66": 2.096, "O80": 2.097, "O118": 2.162, "O121": 2.197}}, {"atom": "Hf42", "bonds_angstrom": {"O243": 1.959, "O132": 2.116, "O130": 2.14, "O118": 2.15, "O106": 2.186, "O197": 2.221, "H262": 2.271}}, {"atom": "Hf46", "bonds_angstrom": {"O243": 1.937, "O117": 2.023, "O121": 2.065, "H262": 2.092, "O225": 2.12, "O233": 2.146, "O103": 2.607}}], "end": [{"atom": "H262", "bonds_angstrom": {"Hf37": 2.001, "Hf31": 2.067, "Hf46": 2.215}, "bond_angles_degrees": [110.8, 110.9, 137.8]}, {"atom": "H263", "bonds_angstrom": {"Hf31": 2.045, "Hf38": 2.282, "Hf42": 2.301}, "bond_angles_degrees": [91.0, 109.5, 129.0]}, {"atom": "Hf31", "bonds_angstrom": {"H263": 2.045, "O51": 2.065, "H262": 2.067, "O101": 2.113, "O81": 2.151, "O117": 2.208, "O67": 2.24, "O79": 2.246}}, {"atom": "Hf37", "bonds_angstrom": {"H262": 2.001, "O83": 2.055, "O80": 2.112, "O107": 2.133, "O66": 2.172, "O118": 2.182, "O121": 2.187}}, {"atom": "Hf42", "bonds_angstrom": {"O243": 1.937, "O132": 2.115, "O106": 2.117, "O130": 2.141, "O118": 2.148, "O197": 2.244, "H263": 2.301}}, {"atom": "Hf46", "bonds_angstrom": {"O243": 1.953, "O117": 2.002, "O121": 2.048, "O225": 2.118, "O233": 2.131, "H262": 2.215, "O103": 2.386}}]}, "near_atoms_in_HSE06_angstrom": {"start": {"H263": [0.0, 0.0, 0.0], "Hf31": [1.82, -0.66, -0.2], "H262": [1.23, 0.93, 1.3], "Hf38": [-1.46, -1.49, 0.24], "O81": [0.3, -2.1, -0.68], "O61": [-1.87, -0.02, -1.41], "O130": [-0.21, -1.3, 1.95], "O51": [1.41, 0.51, -1.88], "O106": [-2.17, 0.22, 1.3], "O80": [-0.66, 2.24, -1.08], "Hf42": [-0.55, 0.68, 2.7], "Hf22": [-0.41, 0.62, -2.76], "O118": [-0.88, 2.47, 1.55], "Hf37": [0.7, 3.15, 0.24], "O101": [2.35, -2.13, 1.19], "O117": [3.39, 0.09, 1.27], "O67": [2.63, -2.3, -1.42], "O83": [2.53, 2.78, -0.6], "O243": [1.2, 0.87, 3.56], "O79": [3.76, -0.08, -1.27], "Hf46": [2.77, 1.48, 2.6], "O121": [1.92, 3.28, 2.06], "O132": [-2.04, 0.11, 4.08], "O66": [0.44, 4.51, -1.34], "O197": [-1.15, 2.33, 4.06], "O107": [0.08, 4.82, 1.34], "O103": [4.7, 2.27, 1.05], "O225": [3.73, 0.05, 3.85], "Si175": [-2.43, 1.57, 4.74], "O233": [4.37, 2.55, 3.54]}, "top, those over 0.1 Å from the start": {}, "end, those over 0.1 Å from the start": {"H263": [0.04, 0.12, 0.46], "Hf31": [1.86, -0.56, -0.17], "H262": [1.63, 1.3, 0.69], "O81": [0.27, -1.91, -0.69], "O130": [-0.46, -1.49, 2.05], "O106": [-2.29, 0.17, 1.31], "Hf42": [-0.67, 0.57, 2.61], "Hf37": [0.76, 3.05, 0.24], "O83": [2.57, 2.92, -0.71], "O243": [1.21, 0.67, 3.06], "Hf46": [2.89, 1.5, 2.5]}}, "other_routes_in_r²SCAN": ["Its start relaxed to the end's bonds, or most of the way.", "Both its ends relaxed to the same bonds."], "run_times": ["r²SCAN relaxation in our DFT code (261 atoms): 95 s on 16 vCPUs (AMD EPYC).", "r²SCAN single point with a search for lower states in our DFT code, 4 runs (260 to 262 atoms): 261 to 883 s each on 16 vCPUs (AMD EPYC, Intel Xeon 6975P-C).", "sketches of the reaction's routes from a model of springs: 5 s on 2 vCPUs (AMD EPYC).", "searches for saddles and their ends with a learned potential, and not DFT (262 atoms): 9 s on one shared H100.", "search of the reaction's routes with the learned potential PET-MAD (262 atoms): 909 s on 16 vCPUs (AMD EPYC).", "r²SCAN single point in our DFT code, 3 runs (262 atoms): 67 to 148 s each on 16 vCPUs (AMD EPYC, Intel Xeon).", "r²SCAN relaxation of a reaction's end in our DFT code, 9 runs (260 to 262 atoms): 177 to 1,015 s each on 16 vCPUs (AMD EPYC, Intel Xeon, Intel Xeon 6975P-C).", "r²SCAN elastic band in our DFT code (262 atoms): 507 s on 32 vCPUs (AMD EPYC).", "HSE06 relaxation in our DFT code (261 atoms): 481 s on 32 vCPUs (AMD EPYC).", "HSE06 single point with a search for lower states in our DFT code (261 atoms): 63 s on one H200.", "HSE06 relaxation of a reaction's end in our DFT code (262 atoms): 475 s on 32 vCPUs (AMD EPYC).", "HSE06 relaxation of a reaction's end in our DFT code, 3 runs (260 to 262 atoms): 19 to 21 s each on one H100.", "HSE06 elastic band in our DFT code (262 atoms): 52 s on one H100.", "HSE06 single point with a search for lower states in our DFT code, 3 runs (260 to 262 atoms): 61 to 62 s each on one H100.", "HISS single point with a search for lower states in our DFT code, 3 runs (260 to 262 atoms): 77 to 81 s each on one H100.", "HISS single point with a search for lower states in our DFT code (261 atoms): 75 s on one H200.", "RPBE single point with a search for lower states in our DFT code, 3 runs (260 to 262 atoms): 200 to 494 s each on 16 vCPUs (Intel Xeon, Intel Xeon 6975P-C).", "RPBE single point with a search for lower states in our DFT code (261 atoms): 12 s on one H100.", "r²SCAN+rVV10 single point with a search for lower states in our DFT code, 3 runs (260 to 262 atoms): 336 to 1,062 s each on 16 vCPUs (Intel Xeon, Intel Xeon 6975P-C).", "r²SCAN+rVV10 single point with a search for lower states in our DFT code (261 atoms): 14 s on one H100.", "r²SCAN displacements of hydrogen in our DFT code, 2 runs (262 atoms): 1,394 to 1,408 s each on 16 vCPUs (Intel Xeon, Intel Xeon Platinum 8259CL)."]}